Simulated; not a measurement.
{"formula": "AgMo6Br13", "space_group": "P-1", "property": "orbital make-up of the electronic states", "method": {"name": "r²SCAN+U+rVV10 (U = 2.7 eV on Mo), with Löwdin's projections of the states", "program": "our DFT code", "known_error": "In our tests on eleven compounds of Cr to Ni, VASP's U, which acts on other orbitals than our DFT code's, gave the d states 1 to 9 points more of the valence edge, in one made the lowest empty state another band's, and moved the d states' centre up by up to 0.4 eV and the anion's p down by up to 0.6 in the five where those were compared, while another choice of orbitals often changes a share by 10 to 60% of itself."}, "notes": ["Our DFT code projects the states on free atoms' orbitals, made orthogonal by Löwdin's method, and our own script averages over energy, so counts and shares are approximate.", "A shell's centre is the mean energy of the middle 80% of its filled states, over all its element's atoms, and its marks are the means around their 10% and 90% points. Its count includes its share of the bonds, so a formally empty shell has one too.", "Energies are from the valence-band top, and states are counted down to −12 eV, or −17 for Mo 4d and Br 4p. A shell may have gaps between its marks, so its centre is a mean and needn't be a level. Weight in a distant band can pull a mark far out, and the centre too.", "The U lowers the filled states of the shell that it acts on and raises the empty ones, so these figures depend on its size.", "The shares of the highest filled and the lowest empty state are means over any states that are degenerate with them. Those within 0.3 eV can differ, since a flatter band nearby can outweigh that state.", "The rest of the states lies in shells that aren't named, such as most elements' outer s, or in no orbital, as between the atoms. Most metals' empty p shells aren't projected on, so their neighbours' counts and shares take in part of that weight.", "These states are calculated without spin–orbit coupling, which would split Br 4p.", "The remaining notes are on the crystal's structure and ground state.", "r²SCAN+U+rVV10 can choose the wrong magnetic order, or give one to a crystal that really has none.", "A U can give moments to a compound with one d electron that really has none, as it does the metal SrVO₃, and VO₂, whose ions really pair."], "caution": "The crystal's structure or ground state is in some doubt; see the notes after the results.", "structure": {"cell": {"a": 9.166, "b": 9.389, "c": 14.426, "alpha": 95.95, "beta": 101.83, "gamma": 114.23}, "sites": [["Ag", "2i", 0.0355, 0.2682, 0.2737], ["Mo", "2i", 0.3013, 0.9973, 0.4366], ["Mo", "2i", 0.3133, 0.3826, 0.0416], ["Mo", "2i", 0.3663, 0.5453, 0.9033], ["Mo", "2i", 0.3994, 0.7791, 0.4755], ["Mo", "2i", 0.4436, 0.0078, 0.6166], ["Mo", "2i", 0.4582, 0.3141, 0.9145], ["Br", "2i", 0.0286, 0.0059, 0.3514], ["Br", "2i", 0.0487, 0.2059, 0.093], ["Br", "2i", 0.1417, 0.2459, 0.8642], ["Br", "2i", 0.1441, 0.7797, 0.5282], ["Br", "2i", 0.1757, 0.5873, 0.7581], ["Br", "2i", 0.225, 0.617, 0.0307], ["Br", "2i", 0.2542, 0.7678, 0.2956], ["Br", "2i", 0.2612, 0.4693, 0.4372], ["Br", "2i", 0.3407, 0.2187, 0.5749], ["Br", "2i", 0.3796, 0.0369, 0.7926], ["Br", "2i", 0.4085, 0.1536, 0.0528], ["Br", "2i", 0.4599, 0.2106, 0.3438], ["Br", "2i", 0.4815, 0.52, 0.2199]], "relaxed_in": "r²SCAN+U+rVV10 (U = 2.7 eV on Mo)", "starting_structure": "a measured one from the Crystallography Open Database"}, "values": {"filled_shells": {"Ag 4d": {"electrons_per_atom": 9.9, "centre_eV": -2.08, "lower_mark_eV": -3.3, "upper_mark_eV": -0.6}, "Mo 4d": {"electrons_per_atom": 5.0, "centre_eV": -2.53, "lower_mark_eV": -5.6, "upper_mark_eV": -0.6}, "Br 4p": {"electrons_per_atom": 5.3, "centre_eV": -3.06, "lower_mark_eV": -5.2, "upper_mark_eV": -0.8}}, "shares_within_0.3_eV_of_the_valence_band_top_percent": {"Br 4p": 55, "Ag 4d": 22, "Mo 4d": 21, "the rest": 2}, "shares_within_0.3_eV_of_the_conduction_band_bottom_percent": {"Mo 4d": 87, "Br 4p": 9, "the rest": 4}, "shares_of_the_highest_filled_state_percent": {"Br 4p": 55, "Ag 4d": 23, "Mo 4d": 20, "the rest": 2}, "shares_of_the_lowest_empty_state_percent": {"Mo 4d": 75, "Br 4p": 16, "the rest": 8}}, "ground_state": {"method": "r²SCAN+U+rVV10", "program": "our DFT code", "energy_above_hull_meV_per_atom": 290, "magnetic_order": "ferrimagnetic"}, "notes_on_the_results": {"notes": ["The remaining notes are on the crystal's structure and ground state.", "The lowest calculated mixture of competing phases rests on the fitted energy of Mo, with which that metal's compounds are usually off by 0.1 eV for each of its atoms, and seldom by over 0.3. Alloys and other metal-rich compounds of Mo are left out in r²SCAN+U+rVV10, and one of them might lower the mixture.", "The electrons with a U may settle in several states, and this is the lowest that a search found in this cell.", "The gap in r²SCAN+U+rVV10 may be too narrow, but a U on Mo or W can also open a gap in a crystal that is really a metal.", "A U works against bonds between atoms of Mo or W, and favours moments in their place: in our tests with r²SCAN, it removed the pairs of MoO₂'s measured structure, and took the real La₂Mo₂O₇ from 9 to 67 meV per atom above the hull. This crystal has such bonds, so its energy above the hull is probably too high. Here such atoms have moments and lie near enough to bond, so those moments, the structure and any gap may be false."]}, "run_times": {"this_property": ["Our DFT code, r²SCAN+U+rVV10 single point with density of states (40 atoms, 3×3×3 k-mesh, 196-point k-mesh for the density of states, spin-polarised): 16 min on 16 vCPUs (Intel Xeon)."]}}